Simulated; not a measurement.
{"formula": "Zr2O(PO4)2", "space_group": "C2/m", "property": "Seebeck coefficient against doping and temperature", "of": {"carriers": "holes"}, "method": {"name": "Boltzmann equation at a constant relaxation time, on HSE06's bands with spin–orbit coupling, as our own script fitted them to its levels and r²SCAN's", "program": "The DFT code and BoltzTraP2 26.3.1", "known_error": "In our only tests with gaps over 1 eV in r²SCAN, on three oxides and TiCoSb, whose gaps reach 2.2 eV, it fell short of all 14 measured coefficients, typically by a third."}, "notes": ["BoltzTraP2 interpolated the bands from 163 k-points that symmetry leaves distinct, and misses further points near the edges by about 1 meV.", "Each mass is that of one parabolic band with as many holes and the same conductivity or Seebeck coefficient.", "While one sign of carrier conducts, the coefficient depends on how the relaxation time changes with energy, and not on its length. The second set of values has scattering in proportion to the density of states, which in doped crystals missed measurements by more, nearly always falling short, and sometimes had the wrong sign.", "Doping only moves the Fermi level in the static crystal's bands, which is crude at 10²¹ per cm³. Phonon drag and polarons are left out, and whether the crystal can be so doped or so heated isn't calculated.", "The remaining notes are on the crystal's structure and ground state.", "The gap in r²SCAN is typically 20 to 30% too narrow, by our tests."], "caution": "Some of these results are doubtful; see the notes after them.", "values": {"net_doping_per_cm3": [1e+18, 1e+19, 1e+20, 1e+21], "seebeck_coefficient_microvolt_per_K": {"300 K": [704, 506, 308, 125], "600 K": [778, 579, 381, 188], "900 K": [814, 615, 417, 220]}, "seebeck_coefficient_with_scattering_by_density_of_states_microvolt_per_K": {"300 K": [672, 474, 278, 101], "600 K": [744, 546, 348, 155], "900 K": [781, 583, 384, 187]}, "seebeck_coefficient_by_axis_microvolt_per_K": {"best conducting": {"300 K": [713, 515, 318, 132], "600 K": [783, 585, 387, 191], "900 K": [814, 616, 417, 219]}, "second": {"300 K": [675, 477, 280, 99], "600 K": [756, 558, 361, 172], "900 K": [813, 614, 417, 226]}, "third": {"300 K": [668, 469, 269, 66], "600 K": [740, 542, 344, 159], "900 K": [804, 606, 409, 222]}}, "conductivity_over_relaxation_time_1e18_per_ohm_m_s": {"300 K": [0.0069, 0.068, 0.68, 6.1], "600 K": [0.0057, 0.057, 0.57, 5.4], "900 K": [0.0047, 0.047, 0.47, 4.4]}, "conductivity_over_relaxation_time_by_axis_1e18_per_ohm_m_s": {"best conducting": {"300 K": [0.016, 0.16, 1.6, 15], "600 K": [0.014, 0.14, 1.4, 14], "900 K": [0.012, 0.12, 1.2, 11]}, "second": {"300 K": [0.0034, 0.033, 0.32, 2.4], "600 K": [0.0023, 0.023, 0.22, 1.9], "900 K": [0.0018, 0.018, 0.17, 1.6]}, "third": {"300 K": [0.0014, 0.014, 0.13, 0.87], "600 K": [0.00081, 0.0081, 0.079, 0.63], "900 K": [0.0006, 0.006, 0.059, 0.53]}}, "fermi_level_below_the_valence_band_top_eV": {"300 K": [-0.16, -0.1, -0.03, 0.05], "600 K": [-0.36, -0.24, -0.12, 0.02], "900 K": [-0.59, -0.41, -0.23, -0.04]}, "conductivity_mass_in_electron_masses": {"300 K": [4.1, 4.1, 4.2, 4.6], "600 K": [4.9, 4.9, 4.9, 5.2], "900 K": [5.9, 6.0, 6.0, 6.3]}, "seebeck_mass_in_electron_masses": {"300 K": [5.1, 5.1, 5.1, 4.7], "600 K": [4.5, 4.5, 4.5, 4.3], "900 K": [4.0, 4.0, 4.0, 3.8]}, "highest_power_factor_over_relaxation_time_1e10_W_per_m_K2_s": {"300 K": 10, "600 K": 19, "900 K": 22}, "doping_at_that_power_factor_per_cm3": {"300 K": 6e+20, "600 K": 1e+21, "900 K": 1e+21}, "seebeck_coefficient_at_that_power_factor_microvolt_per_K": {"300 K": 164, "600 K": 188, "900 K": 220}, "gap_of_these_bands_eV": 6.04}, "structure": {"cell": {"a": 13.786, "b": 6.624, "c": 10.148, "beta": 131.63}, "sites": [["Zr", "4i", 0.0569, 0, 0.4021], ["Zr", "4i", 0.3157, 0, 0.8643], ["P", "4i", 0.1702, 0, 0.0422], ["P", "4i", 0.4072, 0, 0.6648], ["O", "4i", 0.0341, 0, 0.8576], ["O", "4i", 0.1138, 0, 0.656], ["O", "4i", 0.2673, 0, 0.5972], ["O", "4i", 0.2727, 0, 0.0243], ["O", "4i", 0.4842, 0, 0.8661], ["O", "8j", 0.0701, 0.3116, 0.3953], ["O", "8j", 0.1851, 0.1892, 0.1409]], "relaxed_in": "r²SCAN", "starting_structure": "a calculated one from the Materials Project"}, "ground_state": {"method": "r²SCAN", "program": "dft", "energy_above_hull_meV_per_atom": 0, "magnetic_order": "none"}, "notes_on_the_results": {"notes": ["The bands are r²SCAN's, corrected by a fit to HSE06's own levels at 37 k-points. Near the edges the fit misses a point that is left out of it by about 3 meV, on average.", "The bands have a gap of 6.04 eV, against a gap of 4.89 eV in r²SCAN with spin–orbit coupling.", "Within 0.3 eV of their top, the valence bands have maxima at the zone-boundary point k = (1, 0, 0) (one valley), at the zone-boundary point k = (0, 0, 0.5) (one valley, 0.09 eV lower) and at a point near k = (0.5, 0, −0.49) (2 valleys, 0.17 eV lower). Here k is in the reciprocal axes of the conventional cell. Valleys with a barrier of under 15 meV between them count as one.", "The values without an axis are for grains of all orientations side by side. In so low a symmetry the axes are the conductivity's principal ones, which are found anew at each doping and temperature. It can conduct under 5% as well along the third as it does at best, so the coefficient there is of little use.", "The highest power factor is sought among the dopings of 10¹⁷ to 10²¹ per cm³ that give the coefficient the carriers' own sign, and leave the Fermi level within 0.5 eV of the gap. At 600 and 900 K it is still rising at one of those limits."]}, "run_times": {"this_property": ["r²SCAN+SOC single point with band energies, 5 runs (26 atoms, 36 k-points): from 17 s (bands at 7 k-points) to 74 s (bands at 78 k-points) on 16 vCPUs (AMD EPYC), summing to 3.5 min.", "Gaussian-process model of a hybrid's correction to the bands, 3 runs: 1 to 4 s each on 4 vCPUs (Intel Xeon), summing to 8 s.", "HSE06+SOC single point with band energies, 4 runs (26 atoms, 16 k-points, light settings): from 83 s (bands at 6 k-points) to 97 s (bands at 9 k-points) on 32 vCPUs (AMD EPYC), summing to 5.9 min.", "BoltzTraP2, band interpolation and Boltzmann transport (26 atoms, 22 bands, 163 irreducible k-points): 5 s on 4 vCPUs (Intel Xeon).", "BoltzTraP2, band interpolation and search for valleys (26 atoms, 22 bands, 163 irreducible k-points): 2 s on 4 vCPUs (Intel Xeon).", "Together these used 4.1 vCPU-hours."]}}